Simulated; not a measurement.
{"material": "Ag(111) on TiSi-ended Ti₅Si₃(0001) (Mn₅Si₃ structure)", "family": "metal films on silicides and a germanide", "design": {"metal": "Ag(111)", "substrate": "Ti5Si3(0001):TiSi"}, "interface": "Ag(111) on TiSi-ended Ti₅Si₃(0001) (Mn₅Si₃ structure)", "metal_structure": "fcc", "model": "A clean film on a clean face, at 0 K. It is strained to a common cell with at least six of its atoms to a layer, and never to a smaller one or a multiple of that, even where the two lattices match, so it usually meets the face at many different sites. The work of adhesion is the work to part them, or twice the metal's surface energy if that is less. The contact angle follows from it by the Young–Dupré equation.", "method": "r²SCAN+rVV10 with PAW at 450 eV, in the DFT code. The learned potential PET-MAD searched for the face's reconstruction and the film's placing, and DFT relaxed the lowest that it found, with the ceramic's lower half held and the film's outer layers rigid. There is no dipole correction. Each material's crystal and surface energy, and an insulator's band edges, were calculated once beforehand, and aren't among this design's timed runs.", "check_against_measurements": {"summary": "No measurement of wetting was found for these crystals, so the values are unchecked. On insulating oxides and halides, the same method's changes were 0.73 J/m² off, against 0.84 for predicting none.", "properties": {}}, "warnings": ["This face's ending names its highest atoms, or an ionic crystal's highest cation, which needn't make up its whole outer plane."], "work_of_adhesion_J_per_m2": 2.33, "work_to_part_J_per_m2": 2.33, "work_to_part_before_sides_relax_J_per_m2": 2.46, "work_to_part_by_PET_MAD_J_per_m2": 1.93, "given_back_as_sides_relax_J_per_m2": {"film": 0.09, "ceramic": 0.04}, "contact_angle_degrees": 28, "metal_surface_energy_J_per_m2": 1.24, "ceramic_surface_energy_mean_of_both_faces_J_per_m2": 2.35, "first_layer_above_highest_ceramic_atom_angstrom": 2.19, "first_layer_to_nearest_ceramic_atom": {"Ag–Ti": {"least_angstrom": 2.83, "mean_angstrom": 2.86, "film_atoms": 7, "film_atoms_near_the_least": 7, "near_means_within_angstrom": 0.35}, "Ag–Si": {"least_angstrom": 2.64, "mean_angstrom": 2.69, "film_atoms": 7, "film_atoms_near_the_least": 7, "near_means_within_angstrom": 0.35}}, "in_the_top_angstrom_of_a_cell_of_the_bare_face": "3 Si and 3 Ti", "area_angstrom2": 47.8, "film_principal_strains": [-0.0253, -0.0253], "angle_as_laid_between_film_shortest_in_plane_bond_and_face_shortest_repeat_degrees": 19.1, "k_mesh": [4, 4, 1], "crystals": ["Ti₅Si₃ is indexed in P63/mcm, with a = 7.432 Å, c = 5.100 Å, as DFT relaxed it. It started from the Crystallography Open Database's entry 1541130, which PET-MAD relaxed first."], "structure_relaxed_by_PET_MAD": {"cell_angstrom": [[-3.716, -6.436, 0.0], [7.432, 0.0, 0.0], [0.0, 0.0, 29.472]], "elements": ["Ti", "Ti", "Ti", "Si", "Si", "Si", "Ti", "Ti", "Ti", "Ti", "Ti", "Si", "Si", "Si", "Ti", "Ti", "Ti", "Ti", "Ti", "Si", "Si", "Si", "Ti", "Ti", "Ti", "Ti", "Ti", "Si", "Si", "Si", "Ti", "Ti", "Ag", "Ag", "Ag", "Ag", "Ag", "Ag", "Ag", "Ag", "Ag", "Ag", "Ag", "Ag", "Ag", "Ag", "Ag", "Ag", "Ag", "Ag", "Ag", "Ag", "Ag", "Ag", "Ag", "Ag", "Ag", "Ag", "Ag", "Ag"], "positions_angstrom": [[1.796, -0.013, 14.312], [2.82, -4.881, 14.316], [-0.905, -1.562, 14.314], [4.484, 0.019, 14.422], [1.451, -2.57, 14.416], [-2.223, -3.904, 14.417], [3.718, -2.15, 13.356], [-0.001, -4.296, 13.241], [5.591, 0.003, 11.88], [0.912, -1.596, 11.878], [-2.792, -4.85, 11.873], [2.932, -0.013, 11.897], [2.256, -3.892, 11.901], [-1.477, -2.54, 11.899], [-0.001, -4.292, 10.594], [3.714, -2.147, 10.607], [1.857, 0.0, 9.332], [2.787, -4.828, 9.332], [-0.929, -1.608, 9.332], [4.517, 0.0, 9.332], [1.457, -2.524, 9.332], [-2.259, -3.912, 9.332], [3.716, -2.145, 8.001], [0.001, -4.291, 8.001], [5.557, 0.0, 6.938], [0.937, -1.623, 6.937], [-2.778, -4.812, 6.937], [-0.793, -6.436, 6.653], [2.255, -3.905, 6.653], [-1.462, -2.532, 6.656], [-0.001, -4.29, 5.5], [3.716, -2.145, 5.5], [-0.525, -7.059, 16.79], [-0.012, -4.305, 16.154], [-3.172, -7.968, 16.773], [2.118, -6.175, 16.77], [-1.088, -9.814, 16.794], [4.741, -5.217, 16.773], [1.576, -8.922, 16.78], [-1.604, -8.294, 19.207], [-1.068, -5.525, 19.144], [-4.247, -9.235, 19.135], [1.055, -7.386, 19.203], [1.561, -4.626, 19.138], [3.703, -6.461, 19.204], [0.512, -10.141, 19.206], [-2.668, -9.534, 21.619], [-2.137, -6.776, 21.619], [-1.606, -4.018, 21.619], [-0.014, -8.615, 21.619], [0.517, -5.857, 21.619], [2.641, -7.696, 21.619], [3.172, -4.937, 21.619], [-0.544, -7.083, 23.972], [-0.014, -4.324, 23.972], [-3.199, -8.002, 23.972], [2.11, -6.163, 23.972], [-1.075, -9.841, 23.972], [4.764, -5.244, 23.972], [1.579, -8.921, 23.972]]}, "structure_relaxed_by_DFT": {"cell_angstrom": [[-3.716, -6.436, 0.0], [7.432, 0.0, 0.0], [0.0, 0.0, 29.472]], "elements": ["Ti", "Ti", "Ti", "Si", "Si", "Si", "Ti", "Ti", "Ti", "Ti", "Ti", "Si", "Si", "Si", "Ti", "Ti", "Ti", "Ti", "Ti", "Si", "Si", "Si", "Ti", "Ti", "Ti", "Ti", "Ti", "Si", "Si", "Si", "Ti", "Ti", "Ag", "Ag", "Ag", "Ag", "Ag", "Ag", "Ag", "Ag", "Ag", "Ag", "Ag", "Ag", "Ag", "Ag", "Ag", "Ag", "Ag", "Ag", "Ag", "Ag", "Ag", "Ag", "Ag", "Ag", "Ag", "Ag", "Ag", "Ag"], "positions_angstrom": [[1.83, -0.01, 14.277], [2.804, -4.843, 14.284], [-0.93, -1.585, 14.281], [4.486, 0.019, 14.439], [1.451, -2.559, 14.44], [-2.231, -3.9, 14.439], [3.714, -2.146, 13.333], [-0.002, -4.291, 13.212], [5.58, 0.005, 11.864], [0.921, -1.61, 11.862], [-2.784, -4.836, 11.863], [2.93, -0.01, 11.877], [2.259, -3.895, 11.879], [-1.475, -2.534, 11.877], [0.0, -4.291, 10.59], [3.715, -2.146, 10.604], [1.857, 0.0, 9.332], [2.787, -4.828, 9.332], [-0.929, -1.608, 9.332], [4.517, 0.0, 9.332], [1.457, -2.524, 9.332], [-2.259, -3.912, 9.332], [3.716, -2.145, 8.001], [0.001, -4.291, 8.001], [5.557, 0.0, 6.938], [0.937, -1.623, 6.937], [-2.778, -4.812, 6.937], [-0.793, -6.436, 6.653], [2.255, -3.905, 6.653], [-1.462, -2.532, 6.656], [-0.001, -4.29, 5.5], [3.716, -2.145, 5.5], [-0.506, -7.044, 16.732], [-0.015, -4.299, 16.109], [-3.173, -7.945, 16.696], [2.124, -6.177, 16.697], [-1.112, -9.793, 16.741], [4.72, -5.215, 16.691], [1.571, -8.939, 16.734], [-1.603, -8.275, 19.12], [-1.074, -5.512, 19.036], [-4.247, -9.225, 19.034], [1.055, -7.383, 19.12], [1.554, -4.618, 19.04], [3.699, -6.452, 19.111], [0.5, -10.133, 19.118], [-2.662, -9.538, 21.486], [-2.131, -6.78, 21.486], [-1.6, -4.021, 21.486], [-0.008, -8.619, 21.486], [0.523, -5.86, 21.486], [2.647, -7.699, 21.486], [3.178, -4.941, 21.486], [-0.538, -7.086, 23.838], [-0.008, -4.328, 23.838], [-3.193, -8.006, 23.838], [2.116, -6.167, 23.838], [-1.069, -9.845, 23.838], [4.77, -5.247, 23.838], [1.585, -8.925, 23.838]]}, "run_times": ["search of a film's placings with PET-MAD (60 atoms): 62 s on 16 vCPUs (Intel Xeon).", "r²SCAN+rVV10 relaxation of a slab, 5 runs (28 to 60 atoms): 60 to 124 s each on 16 vCPUs (AMD EPYC, Intel Xeon)."]}